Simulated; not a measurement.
{"formula": "LaRhAg", "space_group": "Pmma", "property": "plasma frequency and Fermi velocity", "method": {"name": "r²SCAN", "program": "The DFT code and BoltzTraP2 26.3.1", "known_error": "In our tests on 28 metals, its plasma frequencies missed the measured ones by 13% in the median and were mostly too high, most of all in the magnets Fe and FeSn, at 1.7 and 2.6 times the measured."}, "notes": ["BoltzTraP2 interpolated the bands from 265 irreducible k-points. The sums over the Fermi surface are at 300 K, without spin–orbit coupling. The plasma frequency is Drude's, unscreened. All electrons are taken to have one mean free path λ, which isn't calculated. Correlations that make electrons heavier are left out."], "structure": {"cell": {"a": 4.201, "b": 3.86, "c": 8.73}, "sites": [["La", "2e", 0.25, 0, 0.1986], ["Rh", "2f", 0.25, 0.5, 0.9074], ["Ag", "2f", 0.25, 0.5, 0.5968]], "relaxed_in": "r²SCAN", "starting_structure": "a calculated one from the Alexandria database"}, "values": {"plasma_frequency_eV": 3.43, "rms_fermi_velocity_1e5_m_per_s": 4.36, "resistivity_times_mean_free_path_1e-16_ohm_m2": 19.8, "lowest_plasma_frequency_eV": 3.09, "highest_plasma_frequency_eV": 4.01, "resistivity_times_mean_free_path_along_best_axis_1e-16_ohm_m2": 14.6, "resistivity_times_mean_free_path_along_worst_axis_1e-16_ohm_m2": 24.2}, "ground_state": {"method": "r²SCAN", "program": "dft", "energy_above_hull_meV_per_atom": 93, "magnetic_order": "none"}, "notes_on_the_results": {"notes": ["The plasma frequency is 4.01 eV along a, 3.10 along c and 3.09 along b, with a root mean square of 3.43. On their own k-mesh, these sums have 0.56 states per eV and atom at the Fermi level.", "The resistivity times λ is 14.6 × 10⁻¹⁶ Ω m² along a, 23.8 along c and 24.2 along b, with a harmonic mean of 19.8."]}, "run_times": {"this_property": ["r²SCAN single point with band energies (6 atoms, 320 k-points, bands at 100 k-points): 24 s on 4 vCPUs (Intel Xeon).", "r²SCAN single point with band energies, 2 runs (6 atoms, 320 k-points): 6 s (bands at 320 k-points) and 13 s (bands at 265 k-points) on 16 vCPUs.", "BoltzTraP2, band interpolation and Boltzmann transport, 2 runs (6 atoms, 5 bands): 3 s (100 irreducible k-points) and 3 s (265 irreducible k-points) on 4 vCPUs (AMD EPYC).", "Together these used 7.1 vCPU-minutes."]}}